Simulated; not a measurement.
{"property": "migration barrier of a dopant or an impurity", "host": "Al2O3", "host_structure": "θ-phase", "guest": "W", "defect": "interstitial W", "charge": 2, "unpaired_electrons": 2, "choice_of_charge": "A rough first look in r²SCAN tried the charges +6, +5, +4, +3 and +2. This one was taken as the lowest of those over part of the gap. It needn't be the stable one at a given Fermi level.", "definition": "The highest point of the lowest path that was found on which the guest can travel without end in at least one direction, counted from the defect's lowest form (a form is a relaxed local minimum), at a fixed charge and spin. As for diffusion in equilibrium, the path needn't pass through that form, though a guest that starts there has to get out of it first. The guest may take a host atom's site while that atom stays beside it (within 3.3 Å for the lowest form, unless the path has a lower one, and about 4.7 Å on the way, or 0.3 Å more in the larger cell). It leaves out the energy to form the defect, and any trapping at others.", "method": "Plane-wave PAW DFT in our DFT code, on the host's r²SCAN lattice, with the supercell fixed and all atoms free. Forms were relaxed from many starts and joined by climbing-image elastic bands, in r²SCAN at 420 eV, in 100 sites with one mean-value k-point. The search then went on from its low forms and hops in 240 sites with the Γ point. In all it took 356 relaxations and 401 bands in r²SCAN. r²SCAN's barrier is from single points on the deciding structures, at 520 eV with one mean-value k-point. HSE06's adds to each of those the change from r²SCAN to HSE06 in the 100-site cell, where both relaxed the forms and the bands. HSE06 had no search of its own. The number of unpaired electrons was held, and a path on which it changes could be lower. A charged cell has a uniform background, and no correction, which would nearly cancel in a barrier. There is no zero-point, thermal, spin–orbit or added dispersion term.", "known_errors": "Against measured barriers of interstitials, r²SCAN missed 13 in covalent semiconductors, mostly silicon, by 0.11 eV on average (at worst 0.75 too low); 5 of H, Li and He in TiO₂, SnO₂ and In₂O₃ by 0.42 eV on average (at worst 1.15 too low); and 10 loosely measured ones, most in nitrides, by 0.43 eV on average (at worst 1.15 too low). HSE06 did about as well. None was of a halogen or in HfO₂, ZrO₂ or Al₂O₃, and a measured barrier can include trapping or be along a harder direction. The search can miss a lower form or path. A second one, with other random starts and twice the effort, moved 3 of 97 barriers by over 0.1 eV. VASP, on the same structures, came within 0.02 eV of 18 r²SCAN barriers of closed-shell defects in hosts with a gap, on average, and 0.11 at worst.", "migration_barrier_eV": {"r2SCAN": 1.1, "HSE06": 1.16}, "r2SCAN_barrier_is_for_travel": "along [0 1 0]", "directions": {"about": "These are r²SCAN's as relaxed, and those by extent count from form A. Directions and planes are in the conventional cell, and stand for their equivalents, which together may span more dimensions than one path does. All but the lowest had a lighter search, and so are upper bounds.", "r2SCAN_barriers_by_extent_of_travel_eV": {"along [0 1 0]": 1.1, "in all three dimensions": 1.95}, "if_it_never_rests_on_a_host_site": {"r2SCAN_barrier_eV": 1.0, "from_a_form_whose_r2SCAN_energy_is_eV": 0.1, "which_is": "W between the sites. Nearest to the guest are 1 O at 1.79 Å and 3 O at 2.12 to 2.17 Å."}}, "path": {"about": "Structures and energies here are r²SCAN's as relaxed, before the final single points, and energies count from form A. A letter stands for all of a form's copies by symmetry, and a hop may be taken either way. Up to five of the lowest forms are listed, with those on the path. Other atoms than those named may lie well off their sites.", "forms": {"A": {"r2SCAN_energy_eV": 0.0, "is": "W on a site of Al, with a displaced Al atom 2.7 Å from it. Nearest to the guest are 6 O at 2.05 to 2.16 Å."}, "B": {"r2SCAN_energy_eV": 0.1, "is": "W between the sites. Nearest to the guest are 1 O at 1.79 Å and 3 O at 2.12 to 2.17 Å."}, "C": {"r2SCAN_energy_eV": 0.12, "is": "W on a site of Al, with a displaced Al atom 2.6 Å from it. Nearest to the guest are 6 O at 2.05 to 2.17 Å."}, "D": {"r2SCAN_energy_eV": 0.22, "is": "W between the sites, with a displaced Al atom 2.4 Å from it. Nearest to the guest are 3 O at 1.96 to 2.04 Å, 3 O at 2.28 to 2.33 Å and 1 Al at 2.40 Å."}, "E": {"r2SCAN_energy_eV": 0.27, "is": "W between the sites, with a displaced Al atom 2.4 Å from it. Nearest to the guest are 6 O at 1.98 to 2.30 Å and 2 Al at 2.39 to 2.47 Å."}, "F": {"r2SCAN_energy_eV": 0.55, "is": "W between the sites. Nearest to the guest are 4 O at 1.87 to 2.08 Å."}}, "hops": [{"hop": 1, "between": ["B", "F"], "largest_moves": "Al by 1.6 Å", "r2SCAN_energies_along_it_eV": [0.1, 0.45, 0.93, 0.83, 0.55]}, {"hop": 2, "between": ["F", "F"], "largest_moves": "W by 1.7 Å, Al by 1.1 Å and Al by 1.1 Å", "r2SCAN_energies_along_it_eV": [0.55, 0.7, 1.1, 1.04, 0.84, 0.78, 0.55], "is_the_highest": true, "its_moments_or_occupations_change_on_the_way": true}], "a_sequence_of_hops_that_repeats": [1, 2, 1], "at_the_highest_saddle": "Nearest to the guest are 2 O at 2.00 to 2.01 Å, 4 O at 2.23 to 2.33 Å and 2 Al at 2.44 to 2.47 Å.", "r2SCAN_top_of_the_lowest_path_found_that_passes_through_A_as_relaxed_eV": 1.93}, "other_spins_with_energies_over_this_lowest_form": [{"unpaired_electrons": 0, "is_a_closed_shell": true, "lowest_form_eV": {"r2SCAN_in_the_smaller_cell": 0.41}, "top_of_its_path_eV": {"r2SCAN_in_the_smaller_cell": 1.05}}], "r2SCAN_as_relaxed_by_sites_in_the_supercell_eV": {"100": 0.92, "240": 1.1, "100, for the larger cell's form and saddle": 0.92}, "structures": {"about": "The cells are the host's r²SCAN ones. The atoms are those within 4.5 Å of the guest, in Å from it, as r²SCAN relaxed them. The saddle needn't lie beside the lowest form.", "space_group": "C2/m (12)", "conventional_cell_ang": [[11.807, 0.0, 0.0], [0.0, 2.909, 0.0], [-1.365, 0.0, 5.451]], "supercell_ang": [[2.729, 8.728, -10.903], [2.729, -8.728, -10.903], [-13.171, 0.0, 5.451]], "lowest_form": ["W 0.00 0.00 0.00", "O 0.13 -1.72 -1.10", "O 1.80 -0.11 1.00", "O -2.10 0.03 -0.37", "O -0.16 1.76 -1.19", "O -0.34 1.50 1.49", "O -0.32 -1.55 1.47", "Al 1.28 1.17 -2.07", "Al 2.90 -0.07 -0.43", "Al 1.49 1.41 2.22", "Al -0.28 3.01 0.22", "Al -0.21 -3.04 0.14", "Al 1.50 -1.54 2.21", "Al -1.43 1.46 -2.34", "Al -0.32 -1.55 -2.78", "O -1.32 -0.11 -3.04", "O 1.60 2.87 0.76", "Al -3.00 -1.51 -0.53", "Al -3.14 1.45 -0.39", "Al -1.66 1.41 2.74", "O -2.56 -0.05 2.38", "O 1.09 -0.05 3.33", "O 1.63 -3.00 0.78", "Al -1.64 -1.51 2.72", "O 2.68 -0.01 -2.29", "O -2.14 2.88 -0.21", "O -2.06 -2.95 -0.21", "O 3.87 1.37 -0.16", "Al 2.96 2.83 -0.40", "O 3.83 -1.52 -0.21", "O 2.42 2.65 -2.12", "O -3.24 1.44 -2.20", "Al 2.89 -2.98 -0.49", "O 1.12 1.32 -3.88", "O 1.02 -1.50 -3.96", "O -3.44 -1.54 -2.23", "O 3.32 1.41 2.51", "O 3.32 -1.53 2.52", "O -1.27 -2.99 -3.04", "O 0.05 4.36 -1.00", "O 2.53 -2.97 -2.21"], "highest_saddle": ["W 0.00 0.00 0.00", "O 1.69 0.75 -0.76", "O -1.67 -0.95 0.57", "O 0.21 0.50 2.17", "O -1.21 1.85 0.49", "O 1.10 -1.96 -0.57", "O -0.34 -0.66 -2.21", "Al 2.13 0.61 1.01", "Al -1.95 -0.83 -1.27", "Al -1.79 0.60 1.87", "Al 1.69 -0.82 -1.97", "Al -1.66 2.01 -1.24", "Al 1.56 -2.24 1.12", "O 2.67 -0.94 1.48", "O -0.30 2.08 -2.42", "O -2.74 0.67 -1.55", "O 0.21 -2.29 2.29", "Al 1.61 2.20 -1.90", "Al -1.68 -2.39 1.74", "O -1.79 -0.85 3.07", "O 2.58 2.19 1.42", "O 1.68 0.62 -3.22", "Al 0.11 -0.86 3.64", "O 1.20 3.53 -0.68", "O -3.52 0.62 1.36", "Al -0.20 0.66 -3.78", "O 3.44 -0.85 -1.51", "O -2.66 -2.36 -1.53", "O -1.28 -3.75 0.54", "Al 1.55 3.55 1.04", "O -1.75 2.06 3.03", "O 0.25 3.47 2.27", "Al 0.12 2.07 3.64", "Al -1.56 3.52 1.68", "O 1.64 -2.27 -3.15", "Al -1.66 -3.76 -1.17", "O 3.44 2.16 -1.56", "O -0.34 -3.68 -2.40", "Al 1.48 -3.76 -1.84", "O -3.51 -2.35 1.39", "Al -0.21 -2.34 -3.83"]}, "warnings_in_any_run_including_those_set_aside": {"cutoff_below_recommended": "The cutoff of 420 eV is below the recommended 500 eV.", "changed_orbitals": "An atom's p, d or f electrons moved to other orbitals or atoms between two SCF runs.", "changed_spin": "The magnetic moment of an atom or the cell changed by 0.3 Bohr magnetons between two SCF runs.", "neb_electronic_states": "The barrier may be based on energies from two different electronic states.", "neb_end_point": "The first end point is at least 0.391 eV higher than another geometry on the same side of the energy maximum, so the barrier from this end point is underestimated.", "barrier_in_doubt": "The path is highest at an end point, so it has no barrier, to the accuracy of force_tolerance."}, "run_times": ["a first look at one charge, with several r²SCAN relaxations side by side, in our DFT code (101 atoms): 512 s on 16 vCPUs (AMD EPYC).", "a stretch of the search, which is many r²SCAN relaxations and elastic bands, in our DFT code, 11 runs (101 to 241 atoms): 282 to 7,236 s each on 16 vCPUs (AMD EPYC, Intel Xeon).", "r²SCAN single point, in our DFT code, 6 runs (101 atoms): 11 to 20 s each on 16 vCPUs (AMD EPYC, Intel Xeon).", "r²SCAN single point, at the higher cutoff and on the finer mesh, in our DFT code, 6 runs (241 atoms): 71 to 87 s each on 16 vCPUs (AMD EPYC, Intel Xeon).", "relaxations in r²SCAN and then in HSE06, in our DFT code, 3 runs (101 atoms): 148 to 190 s each on 16 vCPUs (AMD EPYC).", "elastic bands in r²SCAN and then in HSE06, with their ends' relaxations, in our DFT code, 3 runs (101 atoms): 1,010 to 1,831 s each on 16 vCPUs (AMD EPYC).", "HSE06 single point, in our DFT code (101 atoms): 89 s on 16 vCPUs (AMD EPYC)."]}